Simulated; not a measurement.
{"formula": "BaPr2FeS5", "space_group": "I4/mcm", "property": "magnetic ground state among collinear orders", "method": {"name": "r²SCAN", "program": "our DFT code", "known_error": "On insulators without a U in our tests, it told rightly whether a magnet has a net moment or is an antiferromagnet in 124 of 135, missed measured ordered moments by 0.4 μB on average, and gave an order to 9 of 22 that really have none. Its competing phases and elements may have used one too. Put on one zero, their energies agreed within 0.13 meV per atom in nine of ten, but about one magnetic run in fifty ended in another state."}, "notes": ["The moments are spins alone, and a site's is that within a sphere whose radius is about 0.4 of its atom's shortest bond.", "A label such as S2 counts that element's sites, in the structure's order.", "Pr is calculated as trivalent, with its 4f electrons held in the core, so their moment and levels are left out. Its PAW file is pslibrary's, regenerated with an added f projector that was set by agreement with VASP."], "caution": "Some of these results are doubtful; see the notes after them.", "structure": {"cell": {"a": 7.943, "c": 13.522}, "sites": [["Ba", "4a", 0, 0, 0.25], ["Pr", "8h", 0.1618, 0.6618, 0], ["Fe", "4b", 0, 0.5, 0.25], ["S", "4c", 0, 0, 0], ["S", "16l", 0.1484, 0.6484, 0.3633]], "relaxed_in": "r²SCAN", "starting_structure": "a calculated one from the Materials Project"}, "values": {"magnetic_order_without_4f_moments": "antiferromagnetic", "kind_of_order_is_decided_in_this_method": true, "net_moment_without_4f_moments_μB_per_formula_unit": 0.0, "site_moments_without_4f_moments_μB": {"Fe": [3.24, -3.24], "S2": [0.08, -0.08]}, "list_of_orders": [{"order": "the ground state's order (spins opposed in half of the Fe–Fe pairs at 5.62 Å and none at 6.76 Å)", "energy_meV_per_magnetic_atom": -2.9}, {"order": "spins opposed in all of the Fe–Fe pairs at 5.62 Å and none at 6.76 Å", "energy_meV_per_magnetic_atom": -0.7}, {"order": "parallel spins", "energy_meV_per_magnetic_atom": 0}, {"order": "spins opposed in none of the Fe–Fe pairs at 5.62 Å and half at 6.76 Å", "energy_meV_per_magnetic_atom": 56}]}, "ground_state": {"method": "r²SCAN", "program": "our DFT code", "energy_above_hull_meV_per_atom": 11}, "notes_on_the_results": {"notes": ["By their coarse meshes of k-points, the list's energies can be several meV off.", "Spins are opposed in half of the Fe–Fe pairs at 5.62 Å and in none at 6.76 Å. The spins form alternating (110) layers, 5.6 Å apart.", "This is the lowest state found from nine collinear starts. The list's distances and energies, per Fe, are from rougher runs with fewer k-points, on the structure relaxed from parallel spins. With the full k-points, and relaxed only where that promised a gain, this state lies 2.9 meV per Fe below parallel spins. Relaxing this order promised next to no gain, so its structure is the one to which the parallel start relaxed. The list leaves out further states, from +62 up.", "Calculated moments can open a gap as narrow as this crystal's in one that is really a metal, as r²SCAN's do in TaSe₂, though a real gap may also be wider."]}}